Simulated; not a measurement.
{"material": "amorphous SiO₂/largely crystalline HfO₂ with an oxide layer of 75% Ge and 25% Pa", "family": "dipole layers between amorphous silica and largely crystalline hafnia", "design": {"dopant": "Pa", "codopant": "Ge", "share": 75}, "added_cations_1e14_per_cm2": {"Ge": 5.44, "Pa": 1.81}, "method": "Learned potentials made this structure. NEP89 quenched the two films, and PET-MAD relaxed them, and then, with every mass set to 25 u, melted the middle of the stack at 5000 K, held it at 3200 K for 4.5 ps, cooled it to 1400 K in 9 ps and then to 100 K, and relaxed it. r²SCAN at 500 eV (PAW, Γ point, dipole correction) then relaxed it for up to 12 steps, towards 0.12 eV/Å. Atoms tagged 0 stayed where the potentials put them, and those tagged 2 moved as one body. The undoped stacks' and crystalline oxides' values were calculated beforehand in the DFT code, with the same PAW files. A threshold shift is the vacuum step of a blank, which is the same stack with a layer of HfO₂, less this stack's.", "check_against_measurements": "This method missed its check: for six elements, differences between mean shifts were 0.32 V off, where 0.25 was allowed and predicting no change gives 0.44. That supports a large change's direction, and not its size. The other quantities are unchecked. No measured shift was compared for Ge. No measured shift was compared for Pa.", "limits": "There is no silicon channel, gate metal or fixed charge, and the layer was put at the interface by hand. The potentials have no explicit long-range electrostatics. PET-MAD's energies favour large dipoles more than r²SCAN's do, so it probably exaggerates differences between layers. The slab's free faces can set its gap. The melt's height is fixed by an assumed volume for each oxide, which the added thickness mostly repeats.", "note": "This is one small glass. Its step scatters from glass to glass by 0.6 to 1.2 V, depending on the layer, so only the mean of many is a prediction. A state's shares are as the DFT code divides it among the atoms, and another division would give other shares.", "zero_of_the_shifts": "The blank only adds HfO₂ to HfO₂, which should shift nothing, yet its vacuum step lies 0.26 ± 0.05 V from that of the stack with no layer, for an unknown cause. So the zero of these shifts is unsure by about that much, and those from the blank were mostly more negative than the measured ones. This layer's mean shift is negative from the blank and positive from the stack with no layer, so the calculation doesn't show which way it moves a threshold.", "threshold_shift_of_all_cells_V": {"mean": -0.126, "standard_error": 0.066, "cells": 125, "mean_from_the_stack_with_no_layer": 0.135}, "r2SCAN": {"vacuum_step_hafnia_less_silica_eV": -1.584, "slab_gap_eV": 2.806, "highest_filled_state_shares": {"O": 0.95, "Si": 0.0, "Hf": 0.04, "Pa": 0.0, "Ge": 0.0}, "lowest_empty_state_shares": {"O": 0.1, "Si": 0.0, "Hf": 0.01, "Pa": 0.89, "Ge": 0.0}, "threshold_shift_V": -0.207, "largest_force_left_eV_per_angstrom": 0.095, "dopants": {"Ge": {"effective_coordination_number": 4.07, "oxygen_bond_angstrom": 1.764, "share_of_its_oxygens_on_Si": 0.25, "share_of_its_oxygens_on_Hf": 0.45}, "Pa": {"effective_coordination_number": 5.3, "oxygen_bond_angstrom": 2.183, "share_of_its_oxygens_on_Si": 0.0, "share_of_its_oxygens_on_Hf": 0.67}}, "Si_O_Si_bridges": 45, "oxygens_on_one_Si": 6, "O_O_bonds": 0}, "structure_from_the_learned_potentials": {"cell_angstrom": [10.5, 10.5, 29.0], "elements": "O O Si O Si O Si O O O O Si O Si O O Si O O O O O O Si O O O O Si O O O Si Si Si O O Si O O Si O Si O O Si Si O O Si O Si Si O Si Si O O O O O O O O O O O Si O O Si Si Hf O O Hf O Hf Hf O O O O O O Hf O Hf O O O O O Hf Hf O Hf Hf O O Hf Hf O O Hf Hf Hf O O Hf O Hf O O O O O O Hf Hf O O O Hf O Hf O O O O O O O O O O O O Hf O O O Hf Hf Pa O O O O O Ge O Ge O O O O O Ge Ge O Pa O Ge O Ge O O O", "tags": "1110001100010010101011111100111101111010010011000101000010111001101101012222221122122222112122221221112112112121112222121212112111211111211211211111111111111111111111111", "positions_angstrom": [[6.598, 3.063, 10.6], [3.124, 6.113, 9.665], [0.267, 5.427, 11.942], [10.055, 2.446, 8.917], [4.059, 4.326, 5.967], [10.076, 6.903, 7.758], [2.331, 7.106, 10.633], [8.381, 0.409, 13.045], [9.13, 8.247, 5.88], [6.52, 6.773, 7.721], [8.006, 0.011, 5.812], [4.591, 9.175, 10.664], [5.602, 4.932, 5.901], [1.937, 6.441, 5.659], [1.116, 7.636, 9.703], [5.473, 0.71, 6.549], [6.113, 5.741, 12.836], [7.048, 4.171, 7.953], [6.972, 6.423, 11.645], [9.766, 10.467, 7.665], [8.886, 0.448, 10.222], [5.62, 8.202, 9.89], [4.241, 10.388, 9.652], [4.108, 1.428, 9.205], [5.367, 2.181, 8.511], [9.562, 6.423, 11.605], [3.003, 5.303, 5.121], [2.064, 6.485, 7.284], [9.096, 10.222, 11.701], [5.173, 4.5, 12.289], [2.048, 3.703, 9.309], [5.216, 6.969, 13.489], [3.913, 1.186, 6.393], [8.274, 7.265, 11.176], [6.109, 3.49, 9.088], [5.13, 9.86, 12.031], [5.677, 3.839, 15.719], [9.46, 9.825, 6.175], [4.888, 4.49, 9.517], [7.665, 1.368, 8.006], [1.809, 9.397, 5.916], [8.117, 7.532, 9.582], [6.841, 5.403, 6.898], [6.835, 9.361, 7.925], [8.439, 8.747, 11.781], [0.712, 3.027, 9.978], [6.793, 7.977, 8.78], [0.389, 10.054, 5.391], [3.007, 0.001, 5.684], [4.417, 0.508, 12.956], [3.948, 2.685, 5.674], [3.342, 4.673, 9.013], [1.074, 7.456, 8.119], [0.328, 6.162, 5.354], [9.141, 1.09, 8.681], [9.542, 6.713, 6.232], [2.818, 0.477, 12.55], [3.537, 4.511, 7.447], [4.006, 2.328, 10.602], [5.202, 1.923, 12.74], [0.086, 4.197, 10.902], [3.166, 1.264, 7.839], [1.465, 8.93, 7.479], [0.625, 1.497, 13.569], [3.277, 8.317, 11.075], [2.218, 7.992, 5.154], [0.227, 10.126, 11.896], [5.234, 3.023, 11.555], [8.254, 5.712, 6.118], [1.202, 1.812, 10.924], [6.946, 0.243, 7.055], [1.26, 0.844, 12.226], [9.829, 8.774, 23.442], [2.825, 2.276, 21.873], [8.074, 4.68, 23.869], [8.078, 0.866, 22.354], [9.823, 2.279, 21.87], [4.576, 0.866, 22.357], [3.773, 3.913, 16.002], [7.965, 3.21, 19.905], [2.826, 7.524, 21.857], [1.077, 9.918, 23.874], [8.26, 3.653, 16.378], [8.08, 9.923, 23.875], [9.827, 4.997, 22.054], [6.328, 8.775, 23.446], [6.326, 10.251, 22.065], [1.079, 6.112, 22.337], [6.426, 5.567, 18.332], [2.159, 8.028, 17.4], [4.574, 9.922, 23.879], [1.062, 0.482, 20.24], [9.832, 7.525, 21.854], [2.828, 3.53, 23.455], [6.326, 3.533, 23.45], [8.075, 2.237, 23.826], [2.968, 4.632, 19.708], [9.825, 3.531, 23.452], [9.828, 10.251, 22.058], [0.672, 4.809, 16.155], [4.072, 10.466, 16.37], [6.236, 9.525, 19.533], [4.578, 2.235, 23.83], [4.538, 3.378, 20.18], [6.312, 4.309, 19.877], [1.077, 0.865, 22.352], [9.723, 4.204, 20.033], [1.134, 8.4, 19.97], [1.077, 7.476, 23.813], [9.934, 9.34, 19.733], [1.077, 4.674, 23.87], [1.083, 1.451, 18.32], [4.597, 0.371, 20.303], [0.841, 7.32, 14.842], [6.327, 4.998, 22.049], [8.08, 7.482, 23.808], [6.322, 2.277, 21.87], [2.829, 4.995, 22.056], [4.821, 6.891, 17.994], [8.078, 6.115, 22.335], [3.016, 5.436, 14.917], [4.578, 4.679, 23.871], [9.744, 7.972, 18.098], [2.827, 8.773, 23.445], [4.55, 5.926, 20.126], [8.112, 6.92, 18.587], [1.073, 2.232, 23.827], [10.053, 2.645, 18.789], [1.093, 5.134, 20.256], [4.517, 8.45, 16.186], [6.329, 7.528, 21.856], [5.804, 6.408, 16.059], [6.522, 8.094, 18.08], [3.592, 5.143, 17.784], [9.555, 5.27, 18.361], [8.118, 5.724, 20.297], [4.58, 7.481, 23.808], [4.377, 8.437, 19.329], [4.369, 1.802, 18.841], [2.827, 10.249, 22.061], [5.624, 0.191, 17.931], [2.479, 2.831, 18.889], [4.577, 6.114, 22.335], [2.752, 9.453, 19.99], [7.974, 1.756, 17.933], [1.678, 6.258, 11.832], [7.198, 5.225, 13.939], [0.572, 2.012, 16.448], [7.768, 0.797, 16.035], [7.822, 0.497, 19.678], [6.97, 5.018, 15.679], [2.74, 2.77, 14.718], [5.652, 7.819, 14.972], [3.96, 1.974, 16.849], [9.67, 9.536, 15.208], [6.132, 2.78, 18.34], [8.068, 8.507, 19.969], [0.336, 4.902, 13.471], [1.51, 1.614, 15.058], [1.328, 5.671, 14.719], [2.843, 0.152, 18.31], [0.651, 8.742, 16.43], [7.008, 8.853, 14.648], [8.144, 10.211, 14.674], [2.121, 10.491, 15.637], [9.542, 4.849, 16.672], [10.146, 10.472, 18.059], [4.649, 0.152, 14.509], [8.36, 6.146, 16.29]]}, "structure_after_r2SCAN": {"cell_angstrom": [10.5, 10.5, 29.0], "elements": "O O Si O Si O Si O O O O Si O Si O O Si O O O O O O Si O O O O Si O O O Si Si Si O O Si O O Si O Si O O Si Si O O Si O Si Si O Si Si O O O O O O O O O O O Si O O Si Si Hf O O Hf O Hf Hf O O O O O O Hf O Hf O O O O O Hf Hf O Hf Hf O O Hf Hf O O Hf Hf Hf O O Hf O Hf O O O O O O Hf Hf O O O Hf O Hf O O O O O O O O O O O O Hf O O O Hf Hf Pa O O O O O Ge O Ge O O O O O Ge Ge O Pa O Ge O Ge O O O", "tags": "1110001100010010101011111100111101111010010011000101000010111001101101012222221122122222112122221221112112112121112222121212112111211111211211211111111111111111111111111", "positions_angstrom": [[6.614, 3.004, 10.569], [3.145, 6.099, 9.66], [0.277, 5.369, 11.904], [10.055, 2.446, 8.917], [4.059, 4.326, 5.967], [10.076, 6.903, 7.758], [2.338, 7.076, 10.626], [8.38, 0.37, 12.94], [9.13, 8.247, 5.88], [6.52, 6.773, 7.721], [8.006, 0.011, 5.812], [4.591, 9.137, 10.634], [5.602, 4.932, 5.901], [1.937, 6.441, 5.659], [1.125, 7.617, 9.704], [5.473, 0.71, 6.549], [6.148, 5.665, 12.682], [7.048, 4.171, 7.953], [7.003, 6.325, 11.478], [9.766, 10.467, 7.665], [8.886, 0.411, 10.192], [5.618, 8.157, 9.88], [4.247, 10.345, 9.613], [4.119, 1.391, 9.187], [5.364, 2.166, 8.492], [9.589, 6.351, 11.498], [3.003, 5.303, 5.121], [2.064, 6.485, 7.284], [9.116, 10.15, 11.634], [5.171, 4.432, 12.221], [2.06, 3.696, 9.296], [5.251, 6.906, 13.305], [3.913, 1.186, 6.393], [8.305, 7.21, 11.099], [6.114, 3.467, 9.073], [5.169, 9.814, 11.982], [5.773, 3.709, 15.483], [9.46, 9.825, 6.175], [4.899, 4.464, 9.507], [7.665, 1.368, 8.006], [1.809, 9.397, 5.916], [8.155, 7.571, 9.529], [6.841, 5.403, 6.898], [6.835, 9.361, 7.925], [8.468, 8.669, 11.768], [0.747, 2.977, 9.945], [6.793, 7.977, 8.78], [0.389, 10.054, 5.391], [3.007, 0.001, 5.684], [4.426, 0.446, 12.896], [3.948, 2.685, 5.674], [3.358, 4.659, 9.01], [1.074, 7.456, 8.119], [0.328, 6.162, 5.354], [9.141, 1.09, 8.681], [9.542, 6.713, 6.232], [2.834, 0.392, 12.465], [3.537, 4.511, 7.447], [4.013, 2.28, 10.584], [5.233, 1.849, 12.707], [0.132, 4.086, 10.941], [3.166, 1.264, 7.839], [1.465, 8.93, 7.479], [0.632, 1.464, 13.4], [3.279, 8.29, 11.071], [2.218, 7.992, 5.154], [0.249, 10.032, 11.806], [5.252, 2.948, 11.522], [8.254, 5.712, 6.118], [1.263, 1.693, 10.777], [6.946, 0.243, 7.055], [1.288, 0.755, 12.095], [9.817, 8.558, 23.182], [2.813, 2.061, 21.614], [8.062, 4.465, 23.609], [8.065, 0.65, 22.094], [9.811, 2.063, 21.611], [4.564, 0.65, 22.097], [3.88, 3.769, 15.777], [7.986, 3.055, 19.648], [2.813, 7.308, 21.597], [1.065, 9.702, 23.614], [8.345, 3.548, 16.197], [8.068, 9.707, 23.615], [9.815, 4.781, 21.794], [6.315, 8.559, 23.186], [6.313, 10.035, 21.805], [1.066, 5.896, 22.077], [6.504, 5.42, 18.073], [2.15, 8.4, 17.546], [4.561, 9.706, 23.62], [1.014, 0.356, 19.952], [9.82, 7.309, 21.594], [2.815, 3.314, 23.195], [6.314, 3.317, 23.19], [8.062, 2.021, 23.566], [2.975, 4.513, 19.463], [9.813, 3.315, 23.193], [9.816, 10.035, 21.799], [0.791, 4.822, 16.068], [4.031, 10.297, 16.276], [6.231, 9.377, 19.338], [4.566, 2.019, 23.57], [4.538, 3.261, 19.967], [6.324, 4.168, 19.627], [1.065, 0.65, 22.093], [9.738, 4.08, 19.784], [1.017, 8.303, 19.92], [1.064, 7.26, 23.553], [9.887, 9.289, 19.53], [1.065, 4.459, 23.611], [1.109, 1.382, 18.081], [4.608, 0.207, 20.055], [1.112, 7.294, 14.813], [6.315, 4.782, 21.789], [8.067, 7.266, 23.548], [6.31, 2.061, 21.61], [2.816, 4.779, 21.797], [4.906, 6.726, 17.79], [8.065, 5.899, 22.075], [3.124, 5.297, 14.697], [4.566, 4.463, 23.611], [9.772, 7.907, 17.874], [2.814, 8.557, 23.185], [4.605, 5.765, 19.859], [8.158, 6.81, 18.371], [1.06, 2.016, 23.567], [10.049, 2.537, 18.53], [1.094, 5.005, 20.002], [4.477, 8.272, 16.026], [6.317, 7.312, 21.596], [5.864, 6.279, 15.855], [6.567, 7.973, 17.86], [3.638, 5.023, 17.537], [9.596, 5.181, 18.142], [8.117, 5.554, 20.046], [4.568, 7.266, 23.548], [4.419, 8.273, 19.109], [4.387, 1.69, 18.653], [2.814, 10.034, 21.801], [5.671, 0.07, 17.741], [2.474, 2.75, 18.673], [4.565, 5.898, 22.076], [2.676, 9.229, 19.569], [8.009, 1.642, 17.77], [1.688, 6.204, 11.812], [7.267, 5.156, 13.748], [0.631, 2.033, 16.233], [7.831, 0.704, 15.882], [7.898, 0.332, 19.501], [7.053, 4.902, 15.478], [2.833, 2.651, 14.471], [5.645, 7.706, 14.811], [3.996, 1.871, 16.646], [9.659, 9.378, 14.96], [6.161, 2.652, 18.133], [8.072, 8.345, 19.778], [0.308, 4.906, 13.455], [1.56, 1.57, 14.86], [1.45, 5.612, 14.598], [2.901, 0.2, 18.128], [0.602, 8.719, 16.275], [6.982, 8.78, 14.564], [8.134, 10.112, 14.519], [2.069, 10.434, 15.506], [9.624, 4.752, 16.453], [10.148, 10.399, 17.776], [4.625, 0.037, 14.436], [8.441, 6.043, 16.055]]}, "run_times": ["melt and quench of 2 cells with the learned potential PET-MAD, 64 runs (169 atoms): 3,075 to 6,263 s each on 4 vCPUs (AMD EPYC, Intel Xeon).", "r²SCAN relaxation, 128 runs (169 atoms): 196 to 2,552 s each on 16 vCPUs (AMD EPYC, Intel Xeon).", "HSE06 single point, 4 runs (169 atoms): 433 to 587 s each on 16 vCPUs (AMD EPYC)."]}